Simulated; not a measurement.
{"formula": "RbLiLa2Te4", "space_group": "Cmcm", "property": "orbital make-up of the electronic states", "method": {"name": "r²SCAN+rVV10, with Löwdin's projections of the states", "program": "our DFT code", "known_error": "In our tests on 61 crystals, our DFT code and VASP agreed within 0.05 eV on a centre and 1 point on a share nine times in ten, but another choice of orbitals often changes a share by 10 to 60% of itself, and typically moves a centre by 0.1 eV, or by 0.3 for an early metal's d and 0.7 for a metal's p."}, "notes": ["Our DFT code projects the states on free atoms' orbitals, made orthogonal by Löwdin's method, and our own script averages over energy, so counts and shares are approximate.", "A shell's centre is the mean energy of the middle 80% of its filled states, over all its element's atoms, and its marks are the means around their 10% and 90% points. Its count includes its share of the bonds, so a formally empty shell has one too.", "Energies are from the valence-band top, and states are counted down to −12 eV, or −17 for Rb 4p, La 5d, Te 5s and Te 5p. A shell may have gaps between its marks, so its centre is a mean and needn't be a level. Weight in a distant band can pull a mark far out, and the centre too.", "The shares of the highest filled and the lowest empty state are means over any states that are degenerate with them. Those within 0.3 eV can differ, since a flatter band nearby can outweigh that state.", "The rest of the states lies in shells that aren't named, such as most elements' outer s, or in no orbital, as between the atoms. Most metals' empty p shells aren't projected on, so their neighbours' counts and shares take in part of that weight.", "The d shell of La is wide enough to take in part of the neighbours' states, so its weight in the filled states can be too high.", "The f shell of La is empty in the free atom, so its count is mixed in from other states, and its weight in the filled states depends much on the projection.", "r²SCAN puts the empty f levels of La too low, so their share of the lowest empty states can be too high.", "These states are calculated without spin–orbit coupling, which would split Rb 4p and Te 5p.", "The remaining notes are on the crystal's structure and ground state.", "The gap in r²SCAN+rVV10 is typically 20 to 30% too narrow, by our tests.", "With spin–orbit coupling a gap in r²SCAN+rVV10 is usually too narrow, so it needn't be nearer the real one than the gap without."], "structure": {"cell": {"a": 4.668, "b": 15.478, "c": 16.084}, "sites": [["Rb", "4c", 0, 0.1106, 0.25], ["Li", "4c", 0, 0.8387, 0.25], ["La", "8f", 0, 0.366, 0.062], ["Te", "4a", 0, 0, 0], ["Te", "4c", 0, 0.4319, 0.25], ["Te", "8f", 0, 0.2662, 0.6126]], "relaxed_in": "r²SCAN+rVV10", "starting_structure": "a calculated one from the Alexandria database"}, "values": {"filled_shells": {"Rb 4p": {"electrons_per_atom": 6.0, "centre_eV": -10.54, "lower_mark_eV": -10.7, "upper_mark_eV": -10.1}, "La 5d": {"electrons_per_atom": 1.8, "centre_eV": null, "lower_mark_eV": null, "upper_mark_eV": -0.8}, "La 4f": {"electrons_per_atom": 0.2, "centre_eV": -0.77, "lower_mark_eV": -2.8, "upper_mark_eV": -0.2}, "Te 5s": {"electrons_per_atom": 1.7, "centre_eV": -9.69, "lower_mark_eV": -10.2, "upper_mark_eV": -9.4}, "Te 5p": {"electrons_per_atom": 4.8, "centre_eV": -1.3, "lower_mark_eV": -2.3, "upper_mark_eV": -0.4}}, "shares_within_0.3_eV_of_the_valence_band_top_percent": {"Te 5p": 89, "La 4f": 6, "La 5d": 3, "the rest": 2}, "shares_within_0.3_eV_of_the_conduction_band_bottom_percent": {"La 5d": 76, "La 4f": 8, "Te 5p": 8, "the rest": 7}, "shares_of_the_highest_filled_state_percent": {"Te 5p": 88, "La 4f": 10, "La 5d": 1, "the rest": 2}, "shares_of_the_lowest_empty_state_percent": {"La 5d": 81, "Te 5p": 6, "La 4f": 4, "Te 5s": 1, "the rest": 9}}, "ground_state": {"method": "r²SCAN+rVV10", "program": "our DFT code", "energy_above_hull_meV_per_atom": 10, "magnetic_order": "none"}, "notes_on_the_results": {"notes": ["Part of La 5d lies far down, among the s bands, which pull its lower mark down to −8.2 eV, and can pull its centre too, which comes out at −2.10 eV, so neither is given as a value.", "The highest energy at which Rb 4p holds most of the states is −10.43 eV, and the next band begins 0.15 eV above that."]}, "run_times": {"this_property": ["Our DFT code, r²SCAN+rVV10 single point with density of states (16 atoms, 108 k-points, 676-point k-mesh for the density of states): 2.0 min on 16 vCPUs (Intel Xeon)."]}}